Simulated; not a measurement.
{"formula": "La5Y11O24", "space_group": "P1", "property": "large polarons", "method": {"name": "r²SCAN, by Fröhlich's model and Feynman's solution of it, from the band masses, the Born charges and the vibrations at Γ", "program": "dft", "known_error": "In our tests on six simple semiconductors and halides, the electrons' coupling lay within 20% of the value that follows from measurements in five (listed by Devreese, arXiv:cond-mat/0004497) and was half of it in CuCl (whose measured phonon we took from memory), and holes, edges of d or f bands and compounds of Pb, Bi or Po weren't tested."}, "notes": ["Masses are in electron masses, at the polar phonons' energy from each band edge, and α is the Fröhlich coupling. The model leaves out short-range forces, which can trap a carrier whatever its α.", "Here k is in the reciprocal vectors of the cell that is given.", "The remaining notes are on the crystal's structure and ground state.", "The gap in r²SCAN is typically 20 to 30% too narrow, by our tests."], "structure": {"cell": {"a": 9.34, "b": 9.418, "c": 9.416, "alpha": 109.76, "beta": 109.26, "gamma": 109.17}, "sites": [["La", "1a", 0, 0, 0], ["La", "1a", 0.0267, 0.2216, 0.7461], ["La", "1a", 0.2238, 0.6963, 0.9716], ["La", "1a", 0.2813, 0.2559, 0.4734], ["La", "1a", 0.7163, 0.193, 0.9737], ["Y", "1a", 0.2466, 0.9683, 0.7136], ["Y", "1a", 0.2578, 0.4791, 0.2258], ["Y", "1a", 0.4637, 0.7229, 0.6826], ["Y", "1a", 0.498, 0.9391, 0.438], ["Y", "1a", 0.5018, 0.4409, 0.9419], ["Y", "1a", 0.5405, 0.2291, 0.2623], ["Y", "1a", 0.7435, 0.9661, 0.2191], ["Y", "1a", 0.7478, 0.4769, 0.7197], ["Y", "1a", 0.7767, 0.7494, 0.4628], ["Y", "1a", 0.9619, 0.718, 0.1874], ["Y", "1a", 0.9979, 0.5101, 0.5001], ["O", "1a", 0.0044, 0.9486, 0.7365], ["O", "1a", 0.0089, 0.9915, 0.2624], ["O", "1a", 0.0153, 0.731, 0.445], ["O", "1a", 0.2076, 0.4737, 0.4468], ["O", "1a", 0.2206, 0.716, 0.24], ["O", "1a", 0.2526, 0.2018, 0.6923], ["O", "1a", 0.2576, 0.7458, 0.7498], ["O", "1a", 0.293, 0.244, 0.217], ["O", "1a", 0.3012, 0.4862, 0.0012], ["O", "1a", 0.4726, 0.2109, 0.9951], ["O", "1a", 0.4789, 0.9753, 0.6788], ["O", "1a", 0.4868, 0.954, 0.1903], ["O", "1a", 0.5214, 0.7032, 0.4614], ["O", "1a", 0.5223, 0.5224, 0.7377], ["O", "1a", 0.5262, 0.2072, 0.4994], ["O", "1a", 0.7048, 0.6982, 0.1875], ["O", "1a", 0.7056, 0.9229, 0.9499], ["O", "1a", 0.7379, 0.5071, 0.4815], ["O", "1a", 0.7554, 0.4473, 0.956], ["O", "1a", 0.7687, 0.9986, 0.479], ["O", "1a", 0.7958, 0.242, 0.266], ["O", "1a", 0.9727, 0.4365, 0.6996], ["O", "1a", 0.9785, 0.7316, 0.9509], ["O", "1a", 0.9931, 0.2555, 0.9932]], "relaxed_in": "r²SCAN", "starting_structure": "a guess, made by putting other elements into another crystal's structure, and relaxing or resizing it with learned potentials"}, "values": {"electron_frohlich_coupling": 2.14, "electron_polaron_binding_meV": 152, "electron_polaron_mass_m_e": 1.0, "hole_frohlich_coupling": null, "hole_polaron_binding_meV": null, "hole_polaron_mass_m_e": null, "mean_longitudinal_polar_phonon_meV": 69}, "ground_state": {"method": "r²SCAN", "program": "dft", "energy_above_hull_meV_per_atom": 24, "magnetic_order": "none"}, "notes_on_the_results": {"notes": ["ε∞ is 3.85 and ε₀ is 14.4, and 1/ε∞ − 1/ε₀, as a mean over directions, is 0.190. The longitudinal polar modes that screen most lie at about 69 meV.", "Electrons, at Γ: the conductivity mass is 0.66, and α uses ⟨√m⟩² = 0.64. Summed over the polar modes, α is 2.14, and with a mean phonon of 69 meV the length √(ħ/2mω) is 9.3 Å. The polaron is bound by 152 meV, and its mass is 1.0.", "Holes, at the zone-boundary point k = (0.5, 0.5, −0.5): the conductivity mass is 6.2, and α uses ⟨√m⟩² = 6.2. Summed over the polar modes, α is 6.69, and with a mean phonon of 69 meV the length √(ħ/2mω) is 3.0 Å. The polaron is bound by 530 meV, and its mass is 92. With the band's anisotropy, the coupling adds to the polaron's mass, to first order, as α = 7.78 would in a round band. By direction and band, the masses run from about 1.7 to 32 or more, so one mass stands for them only roughly. The polaron's binding and mass are unsure, since so strongly coupled a carrier may well trap itself and hop, which a large polaron's model doesn't describe. Many carriers would lie further from the edge than the band was followed, so the conductivity mass and the polaron's mass are rough. None of these numbers for the holes counts as a value, since in some directions their band turns back short of the energy at which its mass is fitted, so that the fitted masses jump from one direction to the next.", "Each band within 0.12 eV of an edge is calculated out to 0.4 Å⁻¹ from it, and interpolated smoothly between the calculated directions. The conductivity mass is from the carriers' mean squared speed in those bands, by Boltzmann's weights. Their kT is set to two fifths of the phonons' energy, so that a parabolic band's current would be carried at that energy.", "For the coupling and the range of masses, a band is taken as a parabola in each direction, which understates α and the polaron's mass where it flattens further out. Where it doesn't reach the phonons' energy, the parabola is fitted where it comes nearest to that, and is rough. In the coupling, a split-off band counts by its Boltzmann factor at 300 K, or is left out if it's over 0.04 eV away and flat in some direction. A polaron's mass is the conductivity mass times the factor that Feynman's whole solution gives for the ellipsoid that best fits its band."]}, "run_times": {"this_property": ["r²SCAN DFPT Γ-point phonons, permittivity and Born charges with their ground state (40 atoms, 3×3×3 k-mesh, further k-points of its own for the field's response): 6.5 min on 16 vCPUs (AMD EPYC).", "r²SCAN single point with band energies, 2 runs (40 atoms, 3×3×3 k-mesh, bands at 189 k-points): 2.8 to 3.1 min each on 16 vCPUs (AMD EPYC).", "Together these used 3.3 vCPU-hours."]}}